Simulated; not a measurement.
{"formula": "Mg5Te4Se", "space_group": "P3m1", "property": "relaxed structure and formation energy", "method": {"name": "r²SCAN+rVV10", "program": "dft", "known_error": "On compounds with a large volume per atom in our tests, it missed measured formation enthalpies by 0.06 eV per atom and volumes by 1.7% on average. Its competing phases and elements may have used any of our builds. Put on one zero, their energies agreed within 0.13 meV per atom in nine of ten, but about one magnetic run in fifty ended in another state."}, "notes": ["A learned potential took the relaxation's first steps, and DFT finished it. No distortion of lower symmetry was looked for, except any that an order of spins or orbitals brings, so the crystal may be unstable against one.", "The values with spin–orbit coupling rest on a further run, with no atom moved. All the others leave it out.", "The hull is built from a list of measured and predicted phases of these elements, in the same method. Most of those were relaxed by a learned potential and then loosely by DFT, which in a few left the potential's cell as it was.", "A label such as Mg1 counts that element's sites, in the structure's order.", "The formation energy is relative to hcp Mg, trigonal Te and trigonal Se.", "Our list of phases has no other structure of this formula, so none was compared.", "The gap in r²SCAN+rVV10 is typically 20 to 30% too narrow, by our tests.", "With spin–orbit coupling a gap in r²SCAN+rVV10 is usually too narrow, so it needn't be nearer the real one than the gap without."], "structure": {"cell": {"a": 4.49, "c": 36.491}, "sites": [["Mg", "1a", 0, 0, 0], ["Mg", "1a", 0, 0, 0.1911], ["Mg", "1a", 0, 0, 0.3821], ["Mg", "1a", 0, 0, 0.5881], ["Mg", "1a", 0, 0, 0.794], ["Mg", "1b", "1/3", "2/3", 0.0878], ["Mg", "1b", "1/3", "2/3", 0.2788], ["Mg", "1b", "1/3", "2/3", 0.4851], ["Mg", "1b", "1/3", "2/3", 0.691], ["Mg", "1b", "1/3", "2/3", 0.897], ["Te", "1a", 0, 0, 0.1145], ["Te", "1a", 0, 0, 0.3056], ["Te", "1a", 0, 0, 0.5115], ["Te", "1a", 0, 0, 0.7175], ["Te", "1a", 0, 0, 0.9234], ["Te", "1b", "1/3", "2/3", 0.4085], ["Te", "1b", "1/3", "2/3", 0.6145], ["Te", "1b", "1/3", "2/3", 0.8205], ["Se", "1b", "1/3", "2/3", 0.0175], ["Se", "1b", "1/3", "2/3", 0.2086]], "relaxed_in": "r²SCAN+rVV10", "before_relaxation": {"source": "a calculated one from the Alexandria database", "space_group": "P3m1", "cell": {"a": 4.537, "c": 36.91}, "sites": [["Mg", "1a", 0, 0, 0], ["Mg", "1a", 0, 0, 0.1903], ["Mg", "1a", 0, 0, 0.3812], ["Mg", "1a", 0, 0, 0.5869], ["Mg", "1a", 0, 0, 0.7933], ["Mg", "1b", "1/3", "2/3", 0.0875], ["Mg", "1b", "1/3", "2/3", 0.2782], ["Mg", "1b", "1/3", "2/3", 0.484], ["Mg", "1b", "1/3", "2/3", 0.69], ["Mg", "1b", "1/3", "2/3", 0.8968], ["Te", "1a", 0, 0, 0.1138], ["Te", "1a", 0, 0, 0.3048], ["Te", "1a", 0, 0, 0.5105], ["Te", "1a", 0, 0, 0.7167], ["Te", "1a", 0, 0, 0.9232], ["Te", "1b", "1/3", "2/3", 0.4076], ["Te", "1b", "1/3", "2/3", 0.6135], ["Te", "1b", "1/3", "2/3", 0.8201], ["Se", "1b", "1/3", "2/3", 0.0172], ["Se", "1b", "1/3", "2/3", 0.208]]}}, "values": {"formation_energy_eV_per_atom": -1.099, "energy_above_hull_meV_per_atom": 19, "cohesive_energy_eV_per_atom": 3.28, "band_gap_eV": 2.44, "gap_is_direct": true, "least_direct_gap_eV": 2.44, "density_g_per_cm3": 3.71, "volume_Å3_per_atom": 31.86, "magnetic_order": "none", "formation_energy_with_spin_orbit_eV_per_atom": -1.091, "band_gap_with_spin_orbit_eV": 2.18, "least_direct_gap_with_spin_orbit_eV": 2.18, "dimensions_of_bonding": 3, "is_polar": true, "nearest_neighbours_Å": {"Mg–Se": 2.56, "Mg–Te": 2.77}, "neighbours": {"Mg1 and Mg2": "3 Se at 2.67 Å and 1 Te at 2.79 to 2.80 Å [MgSe₃Te tetrahedron, angles 104 to 114°]", "Mg3, Mg4, Mg5, Mg8, Mg9 and Mg10": "4 Te at 2.77 to 2.79 Å [MgTe₄ tetrahedron]", "Mg6 and Mg7": "1 Se at 2.56 Å and 3 Te at 2.77 Å [MgSeTe₃ tetrahedron]", "Te1, Te2, Te3, Te4, Te5, Te6, Te7 and Te8": "4 Mg at 2.77 to 2.80 Å", "Se1 and Se2": "4 Mg at 2.56 to 2.67 Å"}, "lowest_mixture_of_other_formulas": [{"formula": "MgTe", "space_group": "P6_3mc", "share_of_atoms": 0.8, "formation_energy_eV_per_atom": -1.029, "structure_is_from": "the Materials Project"}, {"formula": "MgSe", "space_group": "Fm-3m", "share_of_atoms": 0.2, "formation_energy_eV_per_atom": -1.473, "structure_is_from": "the Materials Project"}], "energy_above_that_mixture_meV_per_atom": 19}, "notes_on_the_results": {"notes": ["Through its 1 to 4 Te and 0 to 3 Se, each Mg shares corners with 12 Mg (Mg–Se/Te–Mg 104 to 114°).", "The relaxed crystal is itself among the listed phases, one from Alexandria.", "No moments survive from a start with parallel spins.", "The band gap is direct, at Γ."]}, "run_times": {"relaxation_and_ground_state": ["The learned potential PET-MAD, first guess at the structure, which DFT may not use (20 atoms): 8 s on 4 vCPUs (AMD EPYC).", "r²SCAN+rVV10 single point, 2 runs (20 atoms): 14 s (81 k-points) and 15 s (25 k-points, spin-polarised) on 16 vCPUs (AMD EPYC).", "r²SCAN+rVV10 single point (20 atoms, 25 k-points): 18 s on 4 vCPUs (AMD EPYC).", "r²SCAN+rVV10 relaxation (20 atoms, 25 k-points, 5 steps): 16 s on 16 vCPUs (AMD EPYC).", "r²SCAN+rVV10 single point with band energies (20 atoms, 25 k-points, bands at 26 k-points): 16 s on 16 vCPUs (AMD EPYC).", "r²SCAN+rVV10 single point with band energies (20 atoms, 25 k-points, bands at 6 k-points): 22 s on 4 vCPUs (AMD EPYC).", "r²SCAN+rVV10+SOC single point with band energies, 2 runs (20 atoms, 25 k-points): 30 s (bands at 8 k-points) and 32 s (with a search for the band edges over many further k-points) on 16 vCPUs (AMD EPYC).", "Together these used 36 vCPU-minutes."]}}